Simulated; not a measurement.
{"formula": "RbThTe2Cl", "space_group": "P2_1/m", "property": "Bader charges", "method": {"name": "r²SCAN+rVV10, with Bader's analysis of the density", "program": "our DFT code", "known_error": "In our tests on over 100 crystals, our DFT code's and VASP's mean charges of an element differed by 0.01 e in the median, and by about 0.3 e at most, in perchlorates, where our DFT code's match a calculation with all the electrons."}, "notes": ["A Bader charge is not an oxidation state: in a salt it's usually smaller, and in an alloy it also counts how the atoms share the space.", "Our own script averages the atoms' charges, and gives any maximum of the density on a bond between two like atoms of a non-metal or metalloid to those atoms.", "The values leave out spin–orbit coupling.", "The remaining notes are on the crystal's structure and ground state.", "The gap in r²SCAN+rVV10 is typically 20 to 30% too narrow, by our tests."], "values": {"mean_charges_e": {"Rb": 0.83, "Th": 2.17, "Te": -1.13, "Cl": -0.74}, "mean_basin_volumes_Å3": {"Rb": 29.1, "Th": 23.5, "Te": 51.6, "Cl": 37.0}}, "structure": {"cell": {"a": 9.281, "b": 4.558, "c": 9.836, "beta": 105.24}, "sites": [["Rb", "2e", 0.223, 0.25, 0.3095], ["Th", "2e", 0.3305, 0.25, 0.8179], ["Te", "2e", 0.6401, 0.25, 0.3832], ["Te", "2e", 0.682, 0.25, 0.9585], ["Cl", "2e", 0.0328, 0.25, 0.7393]], "relaxed_in": "r²SCAN+rVV10", "starting_structure": "a calculated one from the Alexandria database"}, "ground_state": {"method": "r²SCAN+rVV10", "program": "our DFT code", "energy_above_hull_meV_per_atom": 29, "magnetic_order": "none"}, "notes_on_the_results": {"notes": ["The basins leave out 4% of the cell, where the density is under 0.001 electrons per bohr³."]}, "run_times": {"this_property": ["Our DFT code, r²SCAN+rVV10 single point with Bader charges (10 atoms, 100 k-points): 19 s on 16 vCPUs (Intel Xeon)."]}}